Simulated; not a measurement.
{"formula": "BaAuGe2", "space_group": "Cmcm", "property": "Mössbauer parameters", "of": {"nucleus": "197Au"}, "method": {"name": "r²SCAN", "program": "dft", "known_error": "Those of linear gold(I) were 11 to 38% too small, and those of square-planar gold(III) up to 1.9 mm/s off, most of all where the measured one is near zero."}, "notes": ["Spin–orbit coupling is left out, which can move the gradients at and beside Au. In our tests it moved some heavy elements' by next to nothing, and Bi's in Bi₂Se₃ by over half.", "The line was fitted to shifts from −1.47 to +2.45 mm/s, so one outside that range may be further off."], "caution": "The crystal's structure or ground state is in some doubt; see the notes after the results.", "values": {"sites": {"Au": {"isomer_shift_mm_per_s": null, "quadrupole_splitting_mm_per_s": 4.75, "Vzz_1e21_V_per_m2": 42.8, "asymmetry": 0.54, "Vzz_axis": "along b"}}}, "structure": {"cell": {"a": 4.394, "b": 12.763, "c": 7.514}, "sites": [["Ba", "4c", 0, 0.1614, 0.25], ["Au", "4c", 0, 0.8955, 0.25], ["Ge", "8f", 0, 0.41, 0.069]], "relaxed_in": "r²SCAN", "starting_structure": "a guess, made by putting other elements into another crystal's structure, and relaxing or resizing it with learned potentials"}, "ground_state": {"method": "r²SCAN", "program": "dft", "energy_above_hull_meV_per_atom": 9, "magnetic_order": "none"}, "notes_on_the_results": {"notes": ["The parameters are for atoms at rest. Velocities are for the γ ray of 77.3 keV. The splitting has the sign of eQVzz, for the ground level's tabulated quadrupole moment Q of +547 mb (Stone, IAEA, INDC(NDS)-0833, 2021).", "At Au the isomer shift comes out as +3.74 mm/s.", "By Löwdin's projections in the DFT code, Au's d orbitals hold 9.59 electrons, and dxy + dx²−y² − (dxz + dyz)/2 − dz² is −0.14, with z along the axis of Vzz. These counts move charge from anions to cations, so they compare only between sites with like neighbours, and to about 0.03 electron. A positive imbalance makes Vzz more positive, but uneven p orbitals, which aren't counted, often outweigh it.", "The isomer shift is against a source in Pt, from the density at the nucleus by a straight line that is fitted to the measured shifts of 12 sites. It misses those by nearly a fifth of their range, so the shift isn't given as a value.", "The remaining notes are on the crystal's structure and ground state.", "Learned potentials relaxed some other structures of this formula and put them higher, and DFT didn't calculate them, so one may still be lower."]}, "run_times": {"this_property": ["r²SCAN single point with electric field gradients (8 atoms, 1,920 k-points): 73 s on 4 vCPUs (Intel Xeon).", "r²SCAN single point with electric field gradients on a coarser k-mesh as a check (8 atoms, 900 k-points): 51 s on 4 vCPUs (Intel Xeon).", "r²SCAN single point (8 atoms, 432 k-points): 62 s on 4 vCPUs (Intel Xeon).", "Together these used 12 vCPU-minutes."]}}